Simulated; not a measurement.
{"formula": "TlSb4F13", "space_group": "I-4", "property": "dielectric response", "method": {"name": "r²SCAN perturbation theory, at 0 K", "program": "dft", "known_error": "In our tests against measurements, in r²SCAN, electronic permittivities of main-group and closed-shell compounds were typically 4% too high (65 crystals)."}, "notes": ["The indices and the reflectance, at normal incidence, hold well below the gap and above the vibrations, and the polarisability is by Clausius and Mossotti's relation. A single permittivity is a mean over directions, and the single index and the reflectance follow from the mean electronic permittivity. The principal indices are listed lowest first, and the birefringence is their spread.", "Tensors have x along a and y in the plane of a and b, and a Born tensor is that of the atom at its site's listed position, with a row for each direction of the field. An element's sites are numbered in the structure's order.", "The listed frequencies are harmonic, at Γ and transverse, with each degenerate set given once. Stability away from Γ wasn't calculated.", "The values leave out spin–orbit coupling.", "The remaining notes are on the crystal's structure and ground state.", "Without spin–orbit coupling, the gap in r²SCAN of a halide of Tl or Pb is typically about 10% too narrow."], "caution": "Some of these results are doubtful; see the notes after them.", "values": {"static_permittivity": null, "electronic_permittivity": 2.76, "ionic_permittivity": null, "refractive_index": 1.66, "principal_refractive_indices": [1.652, 1.652, 1.68], "birefringence": 0.028, "reflectance_below_the_gap": 0.062, "electronic_polarisability_Å3_per_formula_unit": 26.5, "static_permittivity_tensor": null, "electronic_permittivity_tensor": [[2.73, 0, 0], [0, 2.73, 0], [0, 0, 2.82]], "born_charges_e": [{"site": "Tl", "mean": 1.77, "tensor": [[1.42, 0.08, 0], [-0.08, 1.42, 0], [0, 0, 2.45]]}, {"site": "Sb", "mean": 3.67, "tensor": [[3.11, -0.07, -0.13], [0, 4.32, -0.1], [-0.23, -0.2, 3.57]]}, {"site": "F1", "mean": -1.65, "tensor": [[-1.49, -0.17, 0], [0.17, -1.49, 0], [0, 0, -1.98]]}, {"site": "F2", "mean": -1.32, "tensor": [[-1.25, -0.56, 0.02], [-0.85, -1.56, -0.59], [-0.21, -0.61, -1.16]]}, {"site": "F3", "mean": -1.24, "tensor": [[-1.31, -0.65, -0.34], [-0.34, -1.25, -0.41], [-0.27, -0.58, -1.16]]}, {"site": "F4", "mean": -1.14, "tensor": [[-1.01, -0.18, 0.33], [-0.3, -1.03, 0.22], [0.61, 0.21, -1.37]]}], "infrared_active_frequencies_cm-1": [33, 34, 57, 70, 76, 80, 96, 108, 112, 123, 132, 145, 175, 178, 231, 233, 246, 250, 288, 300, 450, 454, 484, 496, 554, 577], "permittivity_that_each_adds": null, "other_optical_frequencies_cm-1": [58, 88, 112, 132, 147, 189, 237, 258, 263, 476, 490, 536], "highest_polar_longitudinal_frequency_cm-1": 584}, "structure": {"cell": {"a": 9.559, "c": 6.564}, "sites": [["Tl", "2a", 0, 0, 0], ["Sb", "8g", 0.0218, 0.3003, 0.4958], ["F", "2c", 0, 0.5, 0.25], ["F", "8g", 0.0736, 0.8489, 0.6542], ["F", "8g", 0.0813, 0.3676, 0.904], ["F", "8g", 0.0993, 0.7653, 0.2774]], "relaxed_in": "r²SCAN", "starting_structure": "a measured one from the Crystallography Open Database"}, "ground_state": {"method": "r²SCAN", "program": "dft", "energy_above_hull_meV_per_atom": 0, "magnetic_order": "none"}, "notes_on_the_results": {"notes": ["The static permittivity is too unsure to count as a result. It rests on a polar vibration so soft, at 33 cm⁻¹, that a small error in the forces would change it by more than a fifth. As calculated, the static permittivity would be 15.8 in the plane of a and b and 46.6 along c, with a mean of 26.1. The polar vibrations' mean frequency, weighted by what each adds and taken over inverse squares, is only roughly 38 cm⁻¹.", "The lowest optical vibration's kinetic energy is 45% F, 33% Sb and 22% Tl, and the highest one's 85% F and 15% Sb."]}, "run_times": {"this_property": ["r²SCAN DFPT Γ-point phonons, permittivity and Born charges with their ground state (18 atoms, 32 k-points, further k-points of its own for the field's response): 31 s on 16 vCPUs (AMD EPYC)."]}}